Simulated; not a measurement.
{"material": "amorphous Ta₇₉Si₁₂La₉ oxide", "nominal_atomic_percent": {"La": 2.69, "O": 70.15, "Si": 3.58, "Ta": 23.58}, "how_its_cells_were_made": "The learned potential PET-MAD-S 1.6 cooled 6 melts of about 99 atoms (starting temperature 3800 to 4500 K) at 84 to 98 K/ps, with its pressure corrected to DFT's, to 45% of their starting temperature, and then to 300 K in a few ps. VASP, in r²SCAN+rVV10 without spin, then relaxed each glass's atoms and volume at 0 K. Springs kept the hot anions from pairing. So fast a quench leaves more disorder than a real glass has, and the composition may really crystallise or unmix.", "cell": "Number 3 of 6. One cell's values scatter about the glass's.", "atoms_in_the_cell": {"La": 3, "O": 70, "Si": 4, "Ta": 23}, "structure": {"method": "A learned potential's quench, last relaxed in r²SCAN+rVV10 by our DFT code.", "cubic_cell_side_angstrom": 11.223, "positions_angstrom": {"La": [[0.78, 7.26, 9.43], [0.16, 3.41, 9.02], [5.16, 7.66, 9.07]], "O": [[2.12, 4.29, 4.08], [8.14, 2.36, 4.78], [8.86, 8.74, 0.93], [2.32, 6.6, 5.32], [9.29, 0.99, 11.05], [5.61, 2.89, 5.09], [3.14, 8.43, 7.19], [11.09, 10.84, 10.06], [11.21, 7.72, 6.85], [3.17, 11.15, 0.46], [10.34, 3.78, 11.03], [9.67, 5.53, 5.75], [1.93, 11.0, 6.5], [2.29, 2.09, 5.1], [10.18, 1.59, 8.2], [3.61, 3.99, 6.46], [4.22, 0.9, 7.85], [3.48, 3.18, 10.94], [5.4, 9.74, 7.37], [10.31, 6.6, 11.08], [10.73, 3.14, 4.14], [1.51, 4.96, 10.22], [1.26, 1.55, 11.13], [0.21, 6.15, 4.31], [0.67, 8.59, 11.2], [4.63, 6.33, 6.88], [5.22, 5.44, 4.36], [3.85, 7.32, 3.32], [0.53, 0.71, 4.25], [6.05, 8.58, 4.63], [1.01, 4.03, 6.46], [6.97, 10.76, 0.81], [10.63, 5.41, 7.99], [3.17, 6.93, 10.22], [9.31, 0.28, 3.46], [5.04, 9.23, 11.05], [6.64, 2.52, 10.34], [6.52, 1.03, 6.65], [1.99, 6.15, 7.64], [4.11, 10.63, 5.34], [9.59, 9.79, 8.39], [7.89, 9.92, 6.33], [9.89, 6.36, 2.15], [7.17, 8.17, 10.09], [6.43, 0.35, 4.32], [8.79, 7.34, 7.84], [10.87, 1.8, 2.05], [10.5, 9.97, 5.61], [10.19, 8.45, 3.3], [7.67, 1.97, 1.98], [11.07, 10.24, 1.72], [5.2, 0.51, 10.2], [6.19, 7.65, 1.74], [7.24, 4.93, 6.26], [2.98, 5.48, 1.64], [1.55, 9.71, 3.96], [4.93, 1.75, 1.46], [5.06, 5.18, 10.3], [9.1, 3.99, 2.3], [7.66, 5.05, 0.02], [8.77, 7.89, 5.24], [1.16, 7.35, 2.22], [7.59, 6.32, 3.6], [3.33, 10.01, 9.27], [7.53, 0.48, 8.93], [2.59, 1.0, 2.83], [6.84, 5.93, 8.52], [8.52, 4.09, 8.78], [1.87, 3.15, 1.81], [5.86, 3.32, 8.1]], "Si": [[4.15, 10.5, 10.6], [6.7, 1.72, 5.16], [2.33, 3.62, 5.61], [3.11, 6.89, 6.72]], "Ta": [[9.43, 0.29, 9.19], [7.02, 8.87, 0.51], [9.5, 8.83, 6.78], [8.61, 5.52, 7.51], [5.81, 7.11, 3.51], [5.92, 1.45, 8.54], [3.47, 10.4, 7.38], [6.54, 1.36, 0.68], [5.42, 4.58, 5.99], [1.1, 2.48, 3.38], [10.72, 10.31, 3.79], [9.22, 2.29, 3.2], [2.23, 6.31, 3.24], [9.43, 6.65, 4.05], [3.17, 5.2, 11.0], [0.41, 5.94, 6.26], [9.41, 5.02, 0.72], [6.22, 10.2, 5.68], [2.97, 1.83, 0.92], [2.4, 11.2, 4.57], [11.03, 0.49, 0.48], [6.71, 4.44, 9.68], [10.69, 8.06, 1.25]]}}, "density": {"method": "The volume that VASP's r²SCAN+rVV10 gave after the learned potential's quench.", "known_error": "It was 4% from the measured density (root mean square) in 45 oxide glasses and dense films.", "g_per_cm3": 6.83}, "thermal_conductivity": {"method": "Calculated by the harmonic theory of Allen and Feldman, in r²SCAN+rVV10 without spin, by our plane-wave PAW DFT code. That relaxed the cell's atoms again at its volume, to 0.003 eV/Å, and found its force constants by perturbation theory, at 500 eV and Γ. They were interpolated to 4×4×4 wavevectors, with the long-ranged forces of the Born charges. A mode's diffusivity sums its couplings to the others by the heat flux, and we gave that sum's delta function a Gaussian's standard deviation of 1.1 meV, which is four spacings of the lower half of the modes. The modes have Bose–Einstein statistics, and the structure is frozen at every temperature. Anharmonicity, the long free paths of sound waves, any electrons' heat and a film's interfaces are left out.", "known_error": "It usually reads low, and it failed its check on films. For about 55 bulk oxide glasses at room temperature, it gave a median 0.8 of the measured value, and 0.65 to 1.1 for eight in ten. About a quarter of those were measured as diffusivities, which we multiplied by our own heat capacities. For 19 oxide and nitride films the median was 0.8 too, but that range was 0.5 to 1.6, and it predicted the changes between one laboratory's films no better than assuming none. In–Zn and In–Ga–Zn oxides read 0.45 to 0.75, and no oxide of Hf or Zr could be checked. Other temperatures are nearly unchecked, and the cold values can be much lower still, as Si₃N₄'s was at 100 K.", "at_300_k_w_per_m_k": 0.618, "along_x_y_and_z_at_300_k_w_per_m_k": [0.665, 0.594, 0.594], "by_temperature_w_per_m_k": {"100 K": 0.322, "150 K": 0.432, "200 K": 0.512, "250 K": 0.572, "300 K": 0.618, "400 K": 0.678, "500 K": 0.714, "600 K": 0.737}}, "dielectric_response": {"method": "Perturbation theory in r²SCAN+rVV10 by our DFT code, on a shifted 2×2×2 mesh, with the ions' part from the harmonic modes at Γ. One soft mode can dominate that part in a cell.", "known_error": "These weren't themselves checked against measurements. In 356 oxide cells both constants were a median 2% above those of a method in VASP, whose static constant erred by about 25% against measured oxides. That one was 1.6 to 1.8 times too high for five of nine films with much La or Zr, and only 0.4 to 0.6 of the four highest measured constants, those of Nb₂O₅, SrTa₂O₆, LaLuO₃ and a bismuth borate.", "electronic_dielectric_constant": 3.97, "static_dielectric_constant": 17.7, "mean_born_charges_e": {"La": 4.37, "O": -2.37, "Si": 3.71, "Ta": 5.99}}, "run_times": ["r²SCAN+rVV10 relaxation, perturbation theory with a field and Allen–Feldman sums in our DFT code (100 atoms): 577 s on 16 vCPUs (AMD EPYC)."]}